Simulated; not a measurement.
{"formula": "CoMn2O6", "space_group": "Cmce", "property": "magnetic ordering temperature, exchange couplings and magnons", "method": {"name": "r²SCAN+U+rVV10 (U = 2.3 eV on Co and 1.7 eV on Mn) fit to collinear orders' energies, with a classical Monte Carlo", "program": "The DFT code and UppASD 6.0.2", "known_error": "On oxides and fluorides with a U it was mostly too low, and came within a quarter of the measured ordering temperature for 7 of 9 in our first test but only 1 of 11 in a second, where it gave 0.1 to 2 times the measured one, and it was far too high for a ferromagnetic iodide."}, "notes": ["The couplings are from the energies of collinear orders, with the relaxed crystal held. 22 runs were made, in cells of up to 36 atoms. The k-meshes have 24 to 48 points.", "The Curie–Weiss temperature is much rougher than an ordering temperature, and can have the wrong sign where couplings compete.", "A coupling's neighbours are the number of such pairs that an atom of its first site has, on average.", "With a U the couplings and magnons may still be too strong. Classical spins order too low, which can hide that in the temperature.", "The remaining notes are on the crystal's structure and ground state.", "In our tests on oxides, the gap in r²SCAN with a U missed measured ones by 0.5 eV on average, and was about as often too wide as too narrow.", "r²SCAN+U+rVV10 can choose the wrong magnetic order, or give one to a crystal that really has none."], "caution": "The crystal's structure or ground state is in some doubt; see the notes after the results.", "structure": {"cell": {"a": 8.548, "b": 4.914, "c": 8.943}, "sites": [["Co", "4a", 0, 0, 0], ["Mn", "8d", 0.3334, 0, 0], ["O", "8f", 0, 0.1693, 0.3946], ["O", "16g", 0.1655, 0.1649, 0.1057]], "relaxed_in": "r²SCAN+U+rVV10 (U = 2.3 eV on Co and 1.7 eV on Mn)", "starting_structure": "a calculated one from the Alexandria database"}, "values": {"curie_temperature_K": 44, "mean_field_temperature_K": 86, "curie_weiss_temperature_K": 86, "model_keeps_the_order": true, "magnon_bandwidth_meV": 28, "spin_wave_stiffness_meV_Å2": 13, "exchange_stiffness_pJ_per_m": 0.37, "mean_spins_with_what_they_induce_μB": {"Co": 1.0, "Mn": 3.0}, "chief_couplings": [{"pair": "Co–Mn", "distance_Å": 2.84, "neighbours": 4, "J_meV": 1.86}, {"pair": "Co–Mn", "distance_Å": 2.84, "neighbours": 2, "J_meV": 1.25}, {"pair": "Co–Mn", "distance_Å": 4.69, "neighbours": 4, "J_meV": 0.07}, {"pair": "Co–Mn", "distance_Å": 5.68, "neighbours": 4, "J_meV": -0.31}, {"pair": "Co–Mn", "distance_Å": 5.84, "neighbours": 4, "J_meV": 0.1}, {"pair": "Mn–Mn", "distance_Å": 2.84, "neighbours": 2, "J_meV": 6.81}, {"pair": "Mn–Mn", "distance_Å": 2.84, "neighbours": 1, "J_meV": 6.78}, {"pair": "Mn–Mn", "distance_Å": 4.69, "neighbours": 2, "J_meV": 0.3}, {"pair": "Mn–Mn", "distance_Å": 4.91, "neighbours": 2, "J_meV": 0.62}, {"pair": "Mn–Mn", "distance_Å": 4.93, "neighbours": 4, "J_meV": 0.6}, {"pair": "Mn–Mn", "distance_Å": 5.1, "neighbours": 4, "J_meV": 0.11}, {"pair": "Mn–Mn", "distance_Å": 5.68, "neighbours": 2, "J_meV": -2.39}, {"pair": "Co–Co", "distance_Å": 4.91, "neighbours": 2, "J_meV": -0.38}]}, "ground_state": {"method": "r²SCAN+U+rVV10", "program": "dft", "energy_above_hull_meV_per_atom": 126, "magnetic_order": "ferromagnetic"}, "notes_on_the_results": {"notes": ["They are fitted to E = −Σ J e·e over pairs of unit vectors, so a positive J favours parallel spins. There are 16 couplings, out to 5.8 Å, which take in those of longer bonds. Of the couplings, 3 are too small to tell from none, and taken as none. The fit has no separate term for 3 bonds within that reach, the shortest at 5.70 Å, so their couplings are either missing or taken in by others. The fit misses the energies by 0.11 meV per spin, where those energies span 16 meV per spin.", "All of one atom's couplings add up to: Co +8.59, Mn +25.0 meV.", "In the model this order is stable against every small turn, so no spiral, canting or other order lies lower.", "The magnons are from linear spin-wave theory without anisotropy. Their stiffness is the geometric mean of three principal values that run from 6.3 to 32 meV Å².", "With the same couplings, quantum spins that all had one S would have mean-field and Curie–Weiss temperatures (S + 1)/S times as large as these classical ones. But the model's moments differ in size, and if the real spins do too, no such factor holds.", "The remaining notes are on the crystal's structure and ground state.", "Another structure of this formula, one from the Materials Project in space group C2/m, lies 5 meV per atom below the crystal."]}, "run_times": {"this_property": ["r²SCAN+U+rVV10 single point, 5 runs (18 atoms, 48 k-points, spin-polarised): 17 to 30 s each on 4 vCPUs (Intel Xeon), summing to 1.8 min.", "r²SCAN+U+rVV10 single point, 17 runs (36 atoms, 24 k-points, spin-polarised): 6 to 36 s each on 16 vCPUs, summing to 6.2 min.", "UppASD, classical Heisenberg Monte Carlo temperature scan with the model's ground state and spin waves (6 spins and 72 couplings per cell, supercells of some thousands of spins): 27 s on 16 vCPUs (AMD EPYC).", "Together these used 1.9 vCPU-hours."]}}